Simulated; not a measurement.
{"formula": "Ba(IO3)2", "space_group": "C2/c", "property": "effective masses", "method": {"name": "r²SCAN without spin–orbit coupling or phonons, as the bare bands' conductivity masses, averaged over each edge's carriers at 300 K", "program": "The DFT code and BoltzTraP2 26.3.1", "known_error": "In our tests against HSE06 with spin–orbit coupling, r²SCAN's mean masses were 8% off for the electrons of 12 semiconductors and 13% off for the holes of nine, which were mostly too light."}, "notes": ["A carrier's mass is the harmonic mean over directions.", "The distance to the next band is the least at one k-point, among the states within 0.1 eV of the edge.", "Spin–orbit coupling on its heavy atoms can change the masses markedly.", "Coordinates of k are in the reciprocal axes of the conventional cell.", "The remaining notes are on the crystal's structure and ground state.", "The gap in r²SCAN is typically 20 to 30% too narrow, by our tests."], "structure": {"cell": {"a": 12.508, "b": 8.077, "c": 8.496, "beta": 128.44}, "sites": [["Ba", "4e", 0, 0.1386, 0.25], ["I", "8f", 0.1822, 0.4703, 0.6934], ["O", "8f", 0.0834, 0.3416, 0.0783], ["O", "8f", 0.1465, 0.055, 0.6506], ["O", "8f", 0.1842, 0.3991, 0.4926]], "relaxed_in": "r²SCAN", "starting_structure": "a calculated one from the Materials Project"}, "values": {"electron_mass_mₑ": 1.0, "electron_masses_by_direction_mₑ": {"at 5° from c": 0.5, "at 5° from the normal to the bc plane": 1.4, "along b": 5.4}, "electron_density_of_states_mass_mₑ": 2.4, "effective_density_of_conduction_states_at_300_K_per_cm3": 9.1e+19, "conduction_bottom_at": "zone-boundary point k = (0.5, 0.5, 0)", "distance_to_the_next_conduction_band_eV": 0.33, "hole_mass_mₑ": 2.5, "hole_masses_by_direction_mₑ": {"along c": 1.1, "normal to the bc plane": 7.8, "along b": 8.1}, "hole_density_of_states_mass_mₑ": 4.9, "effective_density_of_valence_states_at_300_K_per_cm3": 2.7e+20, "valence_top_at": "near k = (0.33, 0.03, −0.02)", "distance_to_the_next_valence_band_eV": 0.02}, "ground_state": {"method": "r²SCAN", "program": "dft", "energy_above_hull_meV_per_atom": 0, "magnetic_order": "none"}, "run_times": {"this_property": ["r²SCAN single point with band energies, 5 runs (18 atoms, 3×3×3 k-mesh): from 5 s (bands at 48 k-points) to 22 s (bands at 320 k-points) on 16 vCPUs (AMD EPYC), summing to 85 s.", "r²SCAN single point with band energies (18 atoms, 3×3×3 k-mesh, bands at 1 k-point): 11 s on 4 vCPUs (AMD EPYC).", "BoltzTraP2, band interpolation and Boltzmann transport (18 atoms, 8 bands, 553 irreducible k-points): 6 s on 4 vCPUs (AMD EPYC).", "Together these used 24 vCPU-minutes."]}}